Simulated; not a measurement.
{"title": "GaCH₃(g) → GaCH₃*, on GaAs(111)A-2×2", "sort": "adsorption of a growth species", "process": "epitaxy on GaAs from the vapour, or its doping, pretreatment or contamination", "equation": "GaCH₃(g) → GaCH₃*", "surface": "GaAs(111)A-2×2: one Ga vacancy in each 2×2 unit. It is clean. In the equation, * marks a group on the surface.", "molecules": ["monomethylgallium"], "series": [{"series": "adsorption of a growth species, as the face changes (reaction: GaCH₃(g) → GaCH₃*; crystal: GaAs; cover: none)", "what_changes": "the face", "here": "(111)A-2×2"}, {"series": "adsorption of a growth species, as the reaction changes (crystal: GaAs; face: (111)A-2×2; cover: none)", "what_changes": "the reaction", "here": "GaCH₃(g) → GaCH₃*"}, {"series": "adsorption of a growth species, as the crystal changes (reaction: GaCH₃(g) → GaCH₃*; face: (111)A-2×2; cover: none)", "what_changes": "the crystal", "here": "GaAs"}], "method": {"slab": "The slab has 8 atomic layers, and was built at the bulk's r²SCAN+rVV10 lattice constants. Its lowest two layers are held, as is the underside's ending of H on three dangling bonds in four. The top's reconstruction and cover were chosen, and weren't tested against others. For this record DFT relaxed all but the 33 held atoms of the slab's 102 (Ga₄₅As₄₈H₉), in a periodic cell of 13.83 by 13.83 Å at 60° (1.66 nm²) that is 27.5 Å high.", "dft": "Plane-wave PAW DFT in our DFT code, with a cutoff of 510 eV (around which the plane waves fade out), a 2×2 mesh of k-points shifted from Γ by 0.5 and 0.5 of a step, Gaussian smearing of 0.02 eV and a dipole correction. Each gas is one molecule in a box, at the same cutoff. Structures were converged on r²SCAN+rVV10's own forces, to 0.03 eV/Å unless a doubt says otherwise, by our optimiser, in which a learned potential only chooses the next point. Each energy is then a single point with a search for lower electronic states, magnetic ones included. The values in HSE06-D3(BJ), rev-vdW-DF2, RPBE and ωB97M-V are such single points on r²SCAN+rVV10's structures, and not those methods' own minima or saddles. RPBE has no dispersion term, so can put a state that dispersion binds, as it does a large adsorbed molecule, far too high.", "search": "Where a state's sites or forms were searched, that was done with the potential PET-MAD (PET-MAD-S 1.6, learned from r²SCAN without spin), with D3(BJ) added. DFT relaxed the lowest few, and its lowest is given, passing over any that were seen to have split or swapped atoms. A lower form may exist. The potential also began with the molecule inside the surface's bonds, and from the forms that like molecules took on like faces."}, "known_errors": ["This sort of step hasn't been checked against measurements. Where 17 of our saddles' energies from the gas were set against experiments, mostly for small molecules on silicon and metals, r²SCAN+rVV10 was off by 0.38 eV on average (70% of their mean size), and too low in 16. On the same structures the error was 0.30 eV (55%) in rev-vdW-DF2, 0.28 eV (51%) in RPBE.", "On our structures, mostly of non-metals, VASP's single points repeated 133 of r²SCAN+rVV10's barriers to 0.008 eV on average (1% of their mean size), and 159 reaction energies to 0.012 eV (1%). A finer k-mesh moved such values by under 0.01 eV on average (under 1%), and by 0.17 eV at most.", "Energies are electronic ones, extrapolated to no smearing, with no zero-point, thermal or entropy terms and no spin–orbit coupling. They hold for this slab and coverage, and the slab's size wasn't varied for this case."], "values": [{"quantity": "adsorption energy", "definition": "The energy with the molecule in the lowest place that was found, less that of the surface and the molecule apart, so it's negative where it binds. No path from the gas was calculated. Forms in which its metal takes a lattice atom's site, or its ligand passes to the surface, can lie lower, and were passed over.", "eV": {"r²SCAN+rVV10": -1.62, "HSE06-D3(BJ)": -1.66, "rev-vdW-DF2": -1.25, "RPBE": -0.71}, "agreement": "The slab's 3 methods with dispersion agree on the sign, and span 0.41 eV, or 25% of r²SCAN+rVV10's value. RPBE, without dispersion, has the same sign as r²SCAN+rVV10."}], "states": {"about": "All of these are r²SCAN+rVV10's, unless a key names another method. An atom's number is its place in the cell, and a bonded neighbour is any atom within about 1.3 times the sum of the covalent radii, which at a saddle can be a mere contact. A slab's gap and edges are those of the whole thin slab at its k-points, surface states and underside included, so they aren't the material's own. Those points omit Γ, so they can overstate even the slab's gap, and serve only to compare states. Where a molecule has no bound empty level, its LUMO is a state of its box. The dipole is the whole cell's, and is positive where its positive end is on top.", "each": [{"state": "the surface", "formula": "Ga₄₅As₄₈H₉", "forms_relaxed_by_dft": 1, "gap_eV": {"r²SCAN+rVV10": 1.33, "HSE06-D3(BJ)": 1.68}, "band_edges_from_the_vacuum_eV": {"r²SCAN+rVV10": {"highest_filled": -4.57, "lowest_empty": -3.23}, "HSE06-D3(BJ)": {"highest_filled": -4.68, "lowest_empty": -2.99}}, "dipole_e_Å": 0.04}, {"state": "GaCH₃ in the gas", "formula": "GaCH₃", "bonded_neighbours_Å": {"Ga1": "C2 2.02", "C2": "H5 1.10, H3 1.10, H4 1.10, Ga1 2.02"}, "bader_charges_e": {"Ga1": 0.51, "C2": -0.47}, "homo_lumo_gap_eV": {"r²SCAN+rVV10": 3.1, "HSE06-D3(BJ)": 3.63}}, {"state": "GaCH₃ on the surface", "formula": "Ga₄₆As₄₈CH₁₂", "forms_relaxed_by_dft": 3, "bonded_neighbours_Å": {"Ga103": "C104 1.96, As17 2.42, As18 2.48, As20 2.51", "C104": "H107 1.09, H106 1.09, H105 1.09, Ga103 1.96"}, "bader_charges_e": {"Ga103": 0.96, "C104": -0.38}, "gap_eV": {"r²SCAN+rVV10": 0.91, "HSE06-D3(BJ)": 1.22}, "band_edges_from_the_vacuum_eV": {"r²SCAN+rVV10": {"highest_filled": -4.27, "lowest_empty": -3.35}, "HSE06-D3(BJ)": {"highest_filled": -4.35, "lowest_empty": -3.13}}, "dipole_e_Å": -0.06, "positions_Å": "As17 10.56 6.03 17.35; As18 7.02 7.97 17.27; As20 10.39 9.91 17.32; Ga103 9.29 7.87 18.28; C104 9.17 8.02 20.24; H105 8.61 7.17 20.64; H106 10.17 8.02 20.67; H107 8.66 8.94 20.52"}]}, "run_times": ["relaxations with the learned potential PET-MAD and D3(BJ), 2 runs (107 atoms): 94 to 139 s each on 8 vCPUs (AMD EPYC, Intel Xeon).", "r²SCAN+rVV10 relaxation in our DFT code, with the learned potential PET-MAD choosing the steps, 4 runs (102 to 107 atoms): 143 to 419 s each on 16 vCPUs (AMD EPYC, Intel Xeon).", "r²SCAN+rVV10 single point in our DFT code, with a search for lower electronic states, 4 runs (102 to 107 atoms): 341 to 1,592 s each on 16 vCPUs (AMD EPYC, Intel Xeon, Intel Xeon 6975P-C).", "rev-vdW-DF2 single point in our DFT code, with a search for lower electronic states, 2 runs (102 to 107 atoms): 251 to 411 s each on 16 vCPUs (Intel Xeon, Intel Xeon 6975P-C).", "RPBE single point in our DFT code, with a search for lower electronic states, 2 runs (102 to 107 atoms): 220 to 724 s each on 16 vCPUs (Intel Xeon, Intel Xeon 6975P-C).", "HSE06-D3(BJ) single point in our DFT code, with a search for lower electronic states (102 atoms): 1,539 s on 32 vCPUs (AMD EPYC 9755).", "ωB97M-V single point in our DFT code, with a search for lower electronic states (102 atoms): 7,525 s on 32 vCPUs (AMD EPYC 9755).", "r²SCAN+rVV10 relaxation of a molecule in our DFT code, with the learned potential PET-MAD choosing the steps (5 atoms): 16 s on 8 vCPUs (AMD EPYC).", "r²SCAN+rVV10 single point of a molecule in our DFT code, with a search for lower electronic states (5 atoms): 24 s on 8 vCPUs (AMD EPYC).", "rev-vdW-DF2 single point of a molecule in our DFT code, with a search for lower electronic states (5 atoms): 12 s on 8 vCPUs (AMD EPYC).", "RPBE single point of a molecule in our DFT code, with a search for lower electronic states (5 atoms): 10 s on 8 vCPUs (AMD EPYC).", "HSE06-D3(BJ) single point of a molecule in our DFT code, with a search for lower electronic states (5 atoms): 21 s on 8 vCPUs (AMD EPYC).", "ωB97M-V single point of a molecule in our DFT code, with a search for lower electronic states (5 atoms): 65 s on 8 vCPUs (AMD EPYC).", "r²SCAN+rVV10 relaxation in our DFT code, with the learned potential PET-MAD choosing the steps, 2 runs (107 atoms): 413 to 780 s each on 32 vCPUs (Intel Xeon).", "r²SCAN+rVV10 single point in our DFT code, with a search for lower electronic states, 2 runs (107 atoms): 541 to 736 s each on 32 vCPUs (AMD EPYC, Intel Xeon).", "HSE06-D3(BJ) single point in our DFT code, with a search for lower electronic states (107 atoms): 41 s on one H100."]}